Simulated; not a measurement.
{"fragment": "Ta(CH3)2Cl", "formula": "TaC2H6Cl", "covered_by": "C2H5*, 4 in the cell, or 2.9 a nm²", "face": "Al₃Ta(110)", "about": "Part of a network of reactions for the thermal atomic layer deposition of Al3Ta on itself. The slab was cut from the crystal at rev-vdW-DF2's lattice (a = 3.846, c = 8.550 Å), and is 8.1 Å thick, with its lowest 57% of atoms held and Al outermost. In rev-vdW-DF2 it had the lowest surface energy of 23 endings of 9 low-index faces that aren't polar, each in its smallest cell, at chemical potentials midway between those of the film's equilibria with its two neighbouring solids. In rev-vdW-DF2's tests of this slab with Cl, CO and an adatom, a finer k-mesh than the energies' moved an energy of adsorption by up to 0.01 eV (0.7%), a wider cell (where the site was the same) by 0.01 eV (0.6%), and more held layers by 0.04 eV (2.3%), where the percentages are of those energies' mean size.", "method": "Plane-wave PAW DFT in our DFT code. rev-vdW-DF2 made the structures and vibrations, from starts that learned potentials proposed, and r²SCAN+rVV10, optB88-vdW and RPBE are single points on those structures. optB88-vdW is close kin to rev-vdW-DF2, so their agreement shows little. RPBE has no dispersion, so it binds large fragments too weakly, to the slab and to each other. A star marks what is adsorbed. Energies are electronic, with no zero-point energy unless they say so. PET-MAD ran with D3 dispersion. The slab is Al66Ta18, with its lowest 48 atoms held, in a cell of 1.40 nm² by 25 Å, with a dipole correction. Its k-mesh is 2×2 shifted for structures and 3×3 for energies, which are extrapolated from a Gaussian smearing of 0.2 eV. Each energy had a search for lower electronic states. rev-vdW-DF2's also tested for a magnet, and the other methods have spin only where it found one. In a bond or a structure the slab's atoms are marked (s) and the layer's (l), and z is from the slab's highest atom under the layer alone. Atoms count as bonded within 1.22 times the sum of their covalent radii plus 0.1 Å, and hollows of different stacking aren't told apart. Wavenumbers are with the slab held still, so by the reduced mass the stretch of a bond to one of its atoms is too low, by up to about half where that atom is much the lighter. The layer is held still too, so the stretch of a heavy atom's bond to one of its light atoms can be several times too low. The layer's copies are spectators, and whatever the equation names is added to them. Every structure has that same count, which stay whole on the slab but are arranged anew, and its energy is taken against the layer alone, as its own search arranged it, which needn't be the lowest way. What is added can squeeze the spectators into the rest of a small cell, which can cost more than on a wide face at this coverage. Only a metal atom that is added, bare or in a complex, may bond to spectators, and not if one of its ligands is their like. Any other bond to one counts as another species, and so as another step. Whether such a layer would form, or last at a process's temperature, isn't tested here.", "the_layer_alone_in_rev-vdW-DF2": {"copies_by_their_bonds": {"C to 1 Al": 4}}, "known_errors": ["Against 9 binding energies of H, O and small molecules on Ru, Rh and Ir, derived from measurements, the mean absolute error was 0.33 eV (29% of the mean size) in rev-vdW-DF2, 0.49 (43%) in r²SCAN+rVV10, 0.33 (29%) in optB88-vdW and 0.29 (25%) in RPBE. In rev-vdW-DF2, all of them were too strong. RPBE's error is mostly that of NH₃ and two alkanes, which it binds too weakly or not at all. In rev-vdW-DF2, 7 differences between them of over 0.2 eV (0.61 on average) were 25% off, and 100% had the right sign. So rev-vdW-DF2 missed our pass mark (0.2 eV and 25%, with differences under 50% off and 85% right in sign). Trends between faces are barely tested. No measured case had a halogen, a precursor or a large ligand, or was on Mo or a compound.", "In all 26 whole reactions that were checked against tabulated enthalpies (of metal halides, carbonyls and RuO₄), all four methods put the way from the gaseous precursor to the film too far uphill, by a mean 1.6 to 1.9 eV a molecule (47% to 57% of the mean size). Their spread doesn't show this error, and how it's shared among the steps is unknown.", "That check is of clean faces. Among spectators only two values were checked, water's binding among O on Ru and CO's barrier to burning among O on Rh (with 0.44 of a layer, against the measured 0.5), and the mean absolute error was 0.18 eV (20% of the mean size) in rev-vdW-DF2, 0.33 (37%) in r²SCAN+rVV10, 0.18 (21%) in optB88-vdW and 0.27 (30%) in RPBE. These are too few for a pass.", "A lower arrangement may exist. A fragment that is no step's reactant has seldom had such a start.", "Of 161 random states and tops on covered faces, a search twice as long from another seed found one lower by over 0.1 eV for 29 (18%), by 1.12 eV at most, and only a higher one for 25. It found one for 1 of the 2 that had none.", "In 14 random cases with no spin in the narrower cells, VASP's r²SCAN+rVV10 gave the saddles' heights over their two ends within 0.008 eV of this program's on average (1.0% of their mean size), and 0.04 eV at worst."], "search": "The learned potential PET-MAD relaxed 68 starts, and then 32 changes to the lowest. Some were set aside, as a spectator rose out of contact with the slab (6 starts); a spectator broke up (2 starts). Another learned potential relaxed the lowest again. DFT relaxed 5 of the proposed structures.", "reaction": "Ta(solid) + 2 CH4(g) + HCl(g) → Ta(CH3)2Cl* + 1.5 H2(g)", "its_energy_eV": {"covered": {"rev-vdW-DF2": -0.13, "r²SCAN+rVV10": -0.32, "optB88-vdW": -0.2, "RPBE": 1.31, "range": "1.63 eV, 333% of their mean size (0.19 eV without RPBE)", "signs": "differ, but only by RPBE's"}, "clean": {"rev-vdW-DF2": -0.02, "r²SCAN+rVV10": -0.09, "optB88-vdW": -0.13, "RPBE": 0.97}}, "rise_from_the_clean_face_eV": {"rev-vdW-DF2": -0.11, "r²SCAN+rVV10": -0.22, "optB88-vdW": -0.07, "RPBE": 0.34, "range": "0.56 eV, 303% of their mean size (0.15 eV without RPBE)", "signs": "differ, but only by RPBE's"}, "in_rev-vdW-DF2": {"bonded": "Ta to 4 Al and 1 Ta; C to 1 Al (×2); Cl to 1 Al; Ta to a spectator's C; Ta to a spectator's H", "bonded_on_the_clean_face": "Ta to 4 Al and 1 Ta; C to 1 Al (×2); Cl to 1 Al", "bonds_to_the_slab_Å": {"Ta1–Ta(s)": [2.66], "Ta1–Al(s)": [2.78, 2.79, 2.85, 3.06], "C2–Al(s)": [2.19], "C6–Al(s)": [2.35], "Cl10–Al(s)": [2.45]}, "own_bonds_Å": {"Ta1–C2": 2.39, "Ta1–C6": 2.29, "Ta1–Cl10": 2.5}, "bader_charge_e": -1.07, "bader_charges_e": {"Ta1": 0.93, "C2": -0.7, "C6": -0.63, "Cl10": -0.73}, "work_function_eV": {"the_layer_alone": 4.45, "with_it": 4.02}, "wavenumbers_cm-1": "80 103 113 134 141 158 209 218 252 270 276 326 373 404 518 548 659 670 1200 1213 1343 1363 1379 1402 2829 2847 2898 2904 2966 2986", "to_the_nearest_spectators_Å": ["Ta1–C(l) 2.41", "Ta1–H(l) 2.20", "H8–H(l) 2.65", "Cl10–C(l) 3.28"], "structure_Å": "Ta1 0.00 0.00 1.09; C2 1.48 1.68 1.94; H3 1.38 2.77 2.10; H4 0.94 1.29 2.83; H5 2.54 1.41 2.08; C6 1.67 -1.31 1.96; H7 2.65 -0.82 2.01; H8 1.87 -2.40 1.98; H9 1.17 -1.15 2.94; Cl10 -1.68 1.57 2.06; Ta(s) -0.13 0.11 -1.57; Al(s) 1.27 -2.09 -0.22; Al(s) -1.51 2.29 -0.28; Al(s) -1.50 -2.02 -0.14; Al(s) 1.27 2.22 -0.17; C(l) -1.55 -1.60 2.03; H(l) -1.02 -0.95 2.79; H(l) 2.20 -5.00 2.35; C(l) -4.83 2.49 1.91"}, "run_times": ["a search for a fragment's layers with the learned potential PET-MAD (210 atoms): 9,324 s on 16 vCPUs (AMD EPYC).", "anneals by molecular dynamics, and relaxations with a learned potential, and not DFT (112 atoms): 101 s on one shared H100.", "relaxations with a learned potential, and not DFT, 2 runs (112 to 122 atoms): 1 to 2 s each on one shared H100.", "rev-vdW-DF2 relaxation of a slab in our DFT code, 10 runs (112 to 122 atoms): 183 to 1,024 s each on 16 vCPUs (AMD EPYC, Intel Xeon).", "rev-vdW-DF2 single point on a slab in our DFT code, with a search for lower electronic states, 4 runs (112 to 122 atoms): 22 to 701 s each on 16 vCPUs (AMD EPYC, Intel Xeon).", "a search for a fragment's poses with the learned potential PET-MAD (94 atoms): 779 s on 16 vCPUs (AMD EPYC).", "a search for a fragment's poses among spectators with the learned potential PET-MAD (122 atoms): 643 s on 16 vCPUs (Intel Xeon).", "r²SCAN+rVV10 single point on a slab in our DFT code, with a search for lower electronic states, 2 runs (112 to 122 atoms): 174 to 187 s each on 16 vCPUs (AMD EPYC, Intel Xeon).", "optB88-vdW single point on a slab in our DFT code, with a search for lower electronic states, 2 runs (112 to 122 atoms): 61 to 134 s each on 16 vCPUs (AMD EPYC, Intel Xeon).", "RPBE single point on a slab in our DFT code, with a search for lower electronic states, 2 runs (112 to 122 atoms): 47 to 102 s each on 16 vCPUs (AMD EPYC, Intel Xeon).", "rev-vdW-DF2 force constants of an adsorbate by finite differences in our DFT code, 2 runs (122 atoms): 941 to 1,446 s each on 16 vCPUs (Intel Xeon)."]}